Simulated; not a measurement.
{"formula": "Mn2Al5", "space_group": "P6_3/mmc", "property": "orbital make-up of the electronic states", "method": {"name": "r²SCAN, with Löwdin's projections of the states", "program": "our DFT code", "known_error": "In our tests on 61 crystals, our DFT code and VASP agreed within 0.05 eV on a centre and 1 point on a share nine times in ten, but another choice of orbitals often changes a share by 10 to 60% of itself, and typically moves a centre by 0.1 eV, or by 0.3 for an early metal's d and 0.7 for a metal's p."}, "notes": ["Our DFT code projects the states on free atoms' orbitals, made orthogonal by Löwdin's method, and our own script averages over energy, so counts and shares are approximate.", "A shell's centre is the mean energy of the middle 80% of its filled states, over all its element's atoms, and its marks are the means around their 10% and 90% points. Its count includes its share of the bonds, so a formally empty shell has one too.", "Energies are from the Fermi level, and states are counted down to −12 eV, or −17 for Al 3p. A shell may have gaps between its marks, so its centre is a mean and needn't be a level. Weight in a distant band can pull a mark far out, and the centre too.", "Densities of states are of both spins, and are converged to about 5%, except beside narrow peaks and in dips. Those at the Fermi level are averaged over about 0.1 eV, so beside a steep edge they take in its tail.", "The rest of the states lies in shells that aren't named, such as most elements' outer s, or in no orbital, as between the atoms. Most metals' empty p shells aren't projected on, so their neighbours' counts and shares take in part of that weight.", "The remaining notes are on the crystal's structure and ground state.", "r²SCAN can give a metal moments that are too large, or that the real one lacks, and can choose the wrong order."], "caution": "The crystal's structure or ground state is in some doubt; see the notes after the results.", "values": {"filled_shells": {"Mn 3d": {"electrons_per_atom": 6.0, "centre_eV": -2.22, "lower_mark_eV": -4.1, "upper_mark_eV": -0.8}, "Al 3p": {"electrons_per_atom": 2.2, "centre_eV": -4.08, "lower_mark_eV": -8.3, "upper_mark_eV": -1.0}}, "states_at_the_fermi_level_per_eV_per_atom": 0.28, "mean_states_per_eV_per_atom_in_ranges_from_the_fermi_level": {"−1.5 to 0 eV": 0.54, "−0.3 to 0 eV": 0.3, "0 to 0.3 eV": 0.33, "0 to 1.5 eV": 0.43}, "shares_at_the_fermi_level_percent": {"Mn 3d": 49, "Al 3p": 39, "the rest": 12}, "states_at_the_fermi_level_per_eV_per_atom_of_its_element": {"Mn 3d": 0.48, "Al 3p": 0.15}}, "structure": {"cell": {"a": 7.628, "c": 8.136}, "sites": [["Mn", "2c", "1/3", "2/3", 0.25], ["Mn", "6h", 0.8823, 0.7646, 0.25], ["Al", "2a", 0, 0, 0], ["Al", "6h", 0.5349, 0.0698, 0.25], ["Al", "12k", 0.1983, 0.3966, 0.0475]], "relaxed_in": "r²SCAN", "starting_structure": "a calculated one from the Alexandria database"}, "ground_state": {"method": "r²SCAN", "program": "our DFT code", "energy_above_hull_meV_per_atom": 12, "magnetic_order": "antiferromagnetic"}, "notes_on_the_results": {"notes": ["Within 1.5 eV of the Fermi level the density of states, per eV and atom and averaged over about 0.1 eV, is highest (0.81) at −1.00 eV. Within 1.5 eV of the Fermi level it is lowest (0.27) at −0.05 eV.", "The remaining notes are on the crystal's structure and ground state.", "Learned potentials relaxed some other structures of this formula and put them higher, and DFT didn't calculate them, so one may still be lower."]}, "run_times": {"this_property": ["Our DFT code, r²SCAN single point with density of states (28 atoms, 180 k-points, 800-point k-mesh for the density of states, spin-polarised): 2.1 min on 16 vCPUs (AMD EPYC)."]}}